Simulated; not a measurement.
{"formula": "CsNaMg2Bi2", "space_group": "P4mm", "property": "effective masses", "method": {"name": "r²SCAN+rVV10 without spin–orbit coupling or phonons, as the bare bands' conductivity masses, averaged over each edge's carriers at 300 K", "program": "The DFT code and BoltzTraP2 26.3.1", "known_error": "In our tests on two lead chalcogenides, of whose gaps spin–orbit coupling takes much, masses without it were about four times the measured ones or more."}, "notes": ["A carrier's mass is the harmonic mean over directions.", "The distance to the next band is the least at one k-point, among the states within 0.1 eV of the edge.", "Spin–orbit coupling splits a degenerate valence top, and can make the holes' density-of-states mass lighter.", "The remaining notes are on the crystal's structure and ground state.", "Without spin–orbit coupling, the gap in r²SCAN+rVV10 of a compound of Pb, Bi or Po can be far wider than the real one, as it is in PbTe and Bi₂Te₃.", "With spin–orbit coupling a gap in r²SCAN+rVV10 is usually too narrow, so it needn't be nearer the real one than the gap without."], "caution": "Some of these results are doubtful; see the notes after them.", "structure": {"cell": {"a": 4.798, "c": 9.255}, "sites": [["Cs", "1a", 0, 0, 0], ["Na", "1b", 0.5, 0.5, 0.357], ["Mg", "2c", 0.5, 0, 0.6227], ["Bi", "1a", 0, 0, 0.4225], ["Bi", "1b", 0.5, 0.5, 0.8045]], "relaxed_in": "r²SCAN+rVV10", "starting_structure": "a calculated one from the Open Quantum Materials Database"}, "values": {"electron_mass_mₑ": 0.11, "electron_masses_by_direction_mₑ": {"in the ab plane": 0.091, "along c": 0.16}, "electron_density_of_states_mass_mₑ": 0.1, "effective_density_of_conduction_states_at_300_K_per_cm3": 8.2e+17, "conduction_bottom_at": "Γ", "distance_to_the_next_conduction_band_eV": 0.97, "hole_mass_mₑ": 0.49, "hole_masses_by_direction_mₑ": {"in the ab plane": 0.34, "along c": 4.2}, "hole_density_of_states_mass_mₑ": 2.5, "effective_density_of_valence_states_at_300_K_per_cm3": 1e+20, "valence_top_at": "Z", "distance_to_the_next_valence_band_eV": 0.0}, "ground_state": {"method": "r²SCAN+rVV10", "program": "dft", "energy_above_hull_meV_per_atom": 30, "magnetic_order": "none"}, "notes_on_the_results": {"notes": ["Spin–orbit coupling, which is left out, takes much of HSE06's gap, so the real masses may be far from these, and even several times lighter.", "Two bands meet at the valence top, to within 5 meV.", "Spin–orbit coupling may invert these bands, which would make these masses false."]}, "run_times": {"this_property": ["r²SCAN+rVV10 single point with band energies, 2 runs (6 atoms, 100 k-points): 10 s (bands at 1 k-point) and 16 s (bands at 40 k-points) on 4 vCPUs (Intel Xeon).", "r²SCAN+rVV10 single point with band energies, 5 runs (6 atoms, 100 k-points): from 7 s to 17 s (both of those: bands at 320 k-points) on 16 vCPUs, summing to 67 s.", "BoltzTraP2, band interpolation and Boltzmann transport (6 atoms, 3 bands, 643 irreducible k-points): 20 s on 4 vCPUs (AMD EPYC).", "Together these used 21 vCPU-minutes."]}}